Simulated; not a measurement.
{"formula": "LaCuZn2", "space_group": "F-43m", "property": "optical response and colour of a metal", "method": {"name": "r²SCAN", "program": "dft", "known_error": "In our tests on 21 metals, its reflectance near 633 nm missed the measured one by 4 percentage points in the median, but by 19 to 28 in copper, TiN and AuAl₂, and in an earlier test by 38 in VN."}, "notes": ["The spectrum is that of independent particles, without local fields or spin–orbit coupling. The free electrons' damping isn't calculated, but taken as 0.1 eV. The transitions between bands are smeared by 0.1 eV, and their lifetimes, which would smooth peaks and dips, are left out.", "A reflectance is a flat surface's at normal incidence, and the colour is that of its mirror reflection in daylight. They and ε are means over polarisations. The film is free-standing and has that mean ε, and the sunlight is AM1.5G. The sphere is far smaller than the wavelength, and a value for a range is a mean over photon energy.", "r²SCAN puts the filled d bands of Cu too high, so any transitions from them begin too low, in a true metal by some tenths of an eV. r²SCAN misplaces the f levels of La, so the transitions from or to them are unreliable.", "The lowest plasmon is taken as the first energy at which ε₁ rises through zero with an ε₂ under 2, or under 5 if that zero is sharp. The strongest peak of energy loss can lie far higher. Over 8 eV ε₁ often grazes zero, so the plasmon can be many eV wide, and another zero could have counted. Its energy hasn't been tested against measurement."], "values": {"unscreened_plasma_energy_of_free_electrons_eV": 3.77, "lowest_plasmon_eV": 12.73, "interband_onset_eV": null, "reflectance_percent": {"450 nm": 51, "550 nm": 62, "633 nm": 69, "650 nm": 70}, "permittivity_at_633_nm": {"ε1": -14, "ε2": 22}, "interband_ε2": {"0.5 eV": 50, "0.75 eV": 35, "1 eV": 28, "1.25 eV": 36, "1.5 eV": 43, "2 eV": 20, "3 eV": 9.8, "5 eV": 8.1}, "plasmonic_quality_−ε1/ε2_at_633_nm": 0.65, "colour_CIELAB": {"L*": 84, "a*": 1, "b*": 11, "C*": 11}, "sunlight_absorbed_by_an_opaque_piece_percent": 38, "daylight_through_a_10_nm_film_percent": 26, "absorption_of_a_small_sphere_in_water_um2_per_um3": {"400 to 700 nm": 20, "700 to 1350 nm": 3.7}, "mean_interband_ε2_from_800_to_2500_nm": 36}, "structure": {"cell": {"a": 6.756}, "sites": [["La", "4a", 0, 0, 0], ["Cu", "4c", 0.25, 0.25, 0.25], ["Zn", "4b", 0.5, 0.5, 0.5], ["Zn", "4d", 0.75, 0.75, 0.75]], "relaxed_in": "r²SCAN", "starting_structure": "a guess, made by putting other elements into a known structure and scaling its cell"}, "ground_state": {"method": "r²SCAN", "program": "dft", "energy_above_hull_meV_per_atom": 150, "magnetic_order": "none"}, "notes_on_the_results": {"notes": ["The mean ε₁ first rises through zero at 0.92 eV, but with an ε₂ of 31 that is too damped to count as a plasmon. The lowest zero that is sharp, or has little loss, is the plasmon at 12.73 eV.", "Up to 8 eV, the mean ε₂ of the transitions between bands has local peaks of 45 at 1.4 eV, 13 at 3.7 eV and 8.3 at 4.8 eV. It is already over 1 at 0.3 eV, the lowest energy that is looked at, so no onset is given. A clear window, in which it stays under 1 just above the plasmon, is looked for only where the plasmon lies under 5 eV.", "Between 0.5 and 5 eV, a small sphere of it in water absorbs with its most prominent peak at 4.24 eV, where its cross-section for each volume is 64 μm² per μm³ and ε is −1.4 + 6.4i. The sphere's plasmon needs ε₁ near −3.5 and a small ε₂.", "The remaining notes are on the crystal's structure and ground state.", "Another structure of this formula, one from Alexandria in space group Cmcm, lies 130 meV per atom below the crystal."]}, "run_times": {"this_property": ["r²SCAN single point with independent-particle optics (4 atoms, 9×9×9 k-mesh, 63 bands, k·p interpolation between the k-points): 26 s on 4 vCPUs (AMD EPYC)."]}}